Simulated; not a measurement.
{"formula": "Fr2NaAlF6", "space_group": "R-3m", "property": "spin–orbit splittings at the band edges", "method": {"name": "r²SCAN with spin–orbit coupling", "program": "dft", "known_error": "In our tests on 11 semiconductors with no atom heavier than tellurium, r²SCAN's split-off energies were typically 5% under the measured ones (in Carrier and Wei, arXiv:cond-mat/0403409), while its gaps are usually too narrow, and its spin splittings have had only one test against measurement (Sakano et al., arXiv:1205.3005)."}, "notes": ["The bands, and so the gap, were made self-consistent with spin–orbit coupling, with no atom moved.", "The crystal has an inversion, which with time reversal keeps every level twofold, so no band's spins are split.", "Coordinates of k are in the reciprocal axes of the conventional cell.", "The remaining notes are on the crystal's structure and ground state.", "Nearly all the compounds of Fr from which the hull is built are copies of like elements' compounds, so a missing competing phase is likelier than usual.", "The gap of a halide in r²SCAN is typically 25 to 35% too narrow, by our tests.", "With spin–orbit coupling a gap in r²SCAN is usually too narrow, so it needn't be nearer the real one than the gap without."], "values": {"r²SCAN_gap_without_the_coupling_eV": 7.29, "r²SCAN_gap_with_the_coupling_eV": 6.99, "valence_top_at": "zone-boundary point k = (0, 0, 1.5)", "conduction_bottom_at": "Γ", "valence_spin_splitting_meV": 0, "valence_spin_splitting_coefficient_α_eV_Å": 0, "conduction_spin_splitting_meV": 0, "conduction_spin_splitting_coefficient_α_eV_Å": 0}, "structure": {"cell": {"a": 6.284, "c": 30.042}, "sites": [["Fr", "6c", 0, 0, 0.1282], ["Fr", "6c", 0, 0, 0.2808], ["Na", "6c", 0, 0, 0.4021], ["Al", "3a", 0, 0, 0], ["Al", "3b", 0, 0, 0.5], ["F", "18h", 0.1338, 0.8662, 0.4637], ["F", "18h", 0.1392, 0.8608, 0.0346]], "relaxed_in": "r²SCAN", "starting_structure": "a guess, made by putting other elements into another crystal's structure, with its cell estimated from like compounds, by learned potentials and a fit to DFT's volumes"}, "ground_state": {"method": "r²SCAN", "program": "dft", "energy_above_hull_meV_per_atom": 0, "magnetic_order": "none"}, "notes_on_the_results": {"notes": ["Without the coupling, neither edge is a threefold level that lies clear of the other bands, so no split-off energy is given."]}, "run_times": {"this_property": ["r²SCAN+SOC single point with band energies (20 atoms, 32 k-points, with a search for the band edges over many further k-points): 4.2 min on 16 vCPUs (Intel Xeon)."]}}